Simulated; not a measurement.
{"formula": "KCrTeO6", "space_group": "P312", "property": "orbital make-up of the electronic states", "method": {"name": "r²SCAN, with Löwdin's projections of the states", "program": "our DFT code", "known_error": "In our tests on 61 crystals, our DFT code and VASP agreed within 0.05 eV on a centre and 1 point on a share nine times in ten, but another choice of orbitals often changes a share by 10 to 60% of itself, and typically moves a centre by 0.1 eV, or by 0.3 for an early metal's d and 0.7 for a metal's p."}, "notes": ["Our DFT code projects the states on free atoms' orbitals, made orthogonal by Löwdin's method, and our own script averages over energy, so counts and shares are approximate.", "A shell's centre is the mean energy of the middle 80% of its filled states, over all its element's atoms, and its marks are the means around their 10% and 90% points. Its count includes its share of the bonds, so a formally empty shell has one too.", "What a shell has below the lowest energy that is counted, as in the 2s bands of N, O and F, is left out, so its count can be short.", "Energies are from the valence-band top, and states are counted down to −12 eV, or −17 for K 3p and Te 5s. A shell may have gaps between its marks, so its centre is a mean and needn't be a level. Weight in a distant band can pull a mark far out, and the centre too.", "The shares of the highest filled and the lowest empty state are means over any states that are degenerate with them. Those within 0.3 eV can differ, since a flatter band nearby can outweigh that state.", "The rest of the states lies in shells that aren't named, such as most elements' outer s, or in no orbital, as between the atoms. Most metals' empty p shells aren't projected on, so their neighbours' counts and shares take in part of that weight.", "These states are calculated without spin–orbit coupling, which would split Te 5p.", "The remaining notes are on the crystal's structure and ground state.", "r²SCAN can choose the wrong magnetic order, or give one to a crystal that really has none."], "caution": "The crystal's structure or ground state is in some doubt; see the notes after the results.", "structure": {"cell": {"a": 5.095, "c": 5.933}, "sites": [["K", "1a", 0, 0, 0], ["Cr", "1d", "1/3", "2/3", 0.5], ["Te", "1f", "2/3", "1/3", 0.5], ["O", "6l", 0.0099, 0.4052, 0.6831]], "relaxed_in": "r²SCAN", "starting_structure": "a calculated one from the Alexandria database"}, "values": {"filled_shells": {"K 3p": {"electrons_per_atom": 6.0, "centre_eV": -11.05, "lower_mark_eV": -11.1, "upper_mark_eV": -11.0}, "Cr 3d": {"electrons_per_atom": 3.9, "centre_eV": -3.6, "lower_mark_eV": -6.0, "upper_mark_eV": -0.7}, "Te 5s": {"electrons_per_atom": 0.7, "centre_eV": -9.49, "lower_mark_eV": -9.9, "upper_mark_eV": -6.6}, "Te 5p": {"electrons_per_atom": 1.2, "centre_eV": -5.65, "lower_mark_eV": -6.2, "upper_mark_eV": -3.1}, "O 2p": {"electrons_per_atom": 4.9, "centre_eV": -2.84, "lower_mark_eV": -5.8, "upper_mark_eV": -1.2}}, "shares_within_0.3_eV_of_the_valence_band_top_percent": {"O 2p": 47, "Cr 3d": 47, "Te 5s": 1, "Te 5p": 1, "the rest": 4}, "shares_within_0.3_eV_of_the_conduction_band_bottom_percent": {"Cr 3d": 57, "O 2p": 37, "Te 5p": 1, "the rest": 4}, "shares_of_the_highest_filled_state_percent": {"O 2p": 48, "Cr 3d": 47, "Te 5p": 1, "the rest": 3}, "shares_of_the_lowest_empty_state_percent": {"Cr 3d": 57, "O 2p": 36, "Te 5p": 2, "Te 5s": 1, "the rest": 4}}, "ground_state": {"method": "r²SCAN", "program": "our DFT code", "energy_above_hull_meV_per_atom": 89, "magnetic_order": "antiferromagnetic"}, "notes_on_the_results": {"notes": ["The highest energy at which K 3p holds most of the states is −10.99 eV, and the next band begins 0.90 eV above that.", "The remaining notes are on the crystal's structure and ground state.", "Without a U, the gap in r²SCAN of a compound with moments on an open d shell can be several times too narrow."]}, "run_times": {"this_property": ["Our DFT code, r²SCAN single point with density of states (18 atoms, 7×7×7 k-mesh, 13×13×13 k-mesh for the density of states, spin-polarised): 4.7 min on 16 vCPUs (Intel Xeon)."]}}